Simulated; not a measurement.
{"formula": "Y3Zn9Ge2", "space_group": "Immm", "property": "orbital make-up of the electronic states", "method": {"name": "r²SCAN, with Löwdin's projections of the states", "program": "our DFT code", "known_error": "In our tests on 61 crystals, our DFT code and VASP agreed within 0.05 eV on a centre and 1 point on a share nine times in ten, but another choice of orbitals often changes a share by 10 to 60% of itself, and typically moves a centre by 0.1 eV, or by 0.3 for an early metal's d and 0.7 for a metal's p."}, "notes": ["Our DFT code projects the states on free atoms' orbitals, made orthogonal by Löwdin's method, and our own script averages over energy, so counts and shares are approximate.", "A shell's centre is the mean energy of the middle 80% of its filled states, over all its element's atoms, and its marks are the means around their 10% and 90% points. Its count includes its share of the bonds, so a formally empty shell has one too.", "In our tests against measurement (in arXiv:1505.05245 and arXiv:2007.11150), r²SCAN put the d states of Zn and Cd 1.6 to 3.2 eV too high.", "Energies are from the Fermi level, and states are counted down to −17 eV. A shell may have gaps between its marks, so its centre is a mean and needn't be a level. Weight in a distant band can pull a mark far out, and the centre too.", "Densities of states are of both spins, and are converged to about 5%, except beside narrow peaks and in dips. Those at the Fermi level are averaged over about 0.1 eV, so beside a steep edge they take in its tail.", "The rest of the states lies in shells that aren't named, such as most elements' outer s, or in no orbital, as between the atoms. Most metals' empty p shells aren't projected on, so their neighbours' counts and shares take in part of that weight.", "The d shell of Y is wide enough to take in part of the neighbours' states, so its weight in the filled states and at the Fermi level can be too high."], "values": {"filled_shells": {"Y 4d": {"electrons_per_atom": 2.7, "centre_eV": -2.19, "lower_mark_eV": -6.7, "upper_mark_eV": -0.3}, "Zn 3d": {"electrons_per_atom": 10.0, "centre_eV": -7.58, "lower_mark_eV": -8.0, "upper_mark_eV": -7.1}, "Ge 4s": {"electrons_per_atom": 1.6, "centre_eV": -8.88, "lower_mark_eV": -10.7, "upper_mark_eV": -3.7}, "Ge 4p": {"electrons_per_atom": 3.8, "centre_eV": -3.31, "lower_mark_eV": -7.2, "upper_mark_eV": -0.9}}, "states_at_the_fermi_level_per_eV_per_atom": 0.29, "mean_states_per_eV_per_atom_in_ranges_from_the_fermi_level": {"−1.5 to 0 eV": 0.42, "−0.3 to 0 eV": 0.33, "0 to 0.3 eV": 0.32, "0 to 1.5 eV": 0.3}, "shares_at_the_fermi_level_percent": {"Y 4d": 54, "Ge 4p": 9, "Zn 3d": 2, "Ge 4s": 1, "the rest": 34}, "states_at_the_fermi_level_per_eV_per_atom_of_its_element": {"Y 4d": 0.73, "Zn 3d": 0.009, "Ge 4s": 0.024, "Ge 4p": 0.17}}, "structure": {"cell": {"a": 4.214, "b": 9.668, "c": 12.211}, "sites": [["Y", "2a", 0, 0, 0], ["Y", "4i", 0, 0, 0.3102], ["Zn", "2d", 0.5, 0, 0.5], ["Zn", "8l", 0, 0.2713, 0.1468], ["Zn", "8l", 0, 0.3729, 0.3398], ["Ge", "4h", 0, 0.2088, 0.5]], "relaxed_in": "r²SCAN", "starting_structure": "a calculated one from the Alexandria database"}, "ground_state": {"method": "r²SCAN", "program": "our DFT code", "energy_above_hull_meV_per_atom": 111, "magnetic_order": "none"}, "notes_on_the_results": {"notes": ["Within 1.5 eV of the Fermi level the density of states, per eV and atom and averaged over about 0.1 eV, is highest (0.50) at −0.55 eV. Within 1.5 eV of the Fermi level it is lowest (0.25) at the upper end of that range."]}, "run_times": {"this_property": ["Our DFT code, r²SCAN single point with density of states (14 atoms, 9×9×9 k-mesh, 17×17×17 k-mesh for the density of states): 1.9 min on 16 vCPUs (Intel Xeon)."]}}